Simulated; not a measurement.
{"material": "monolayer WSe₂ on RhTe₂", "family": "contacts to monolayer semiconductors", "design": {"channel": "WSe2", "contact": "RhTe2", "face": null}, "system": "monolayer WSe₂ on RhTe₂", "channel": "WSe₂", "contact": "RhTe₂", "contact_structure": "1T", "contact_face": "(0001)", "method": "One unstrained sheet on a slab of the contact, relaxed in r²SCAN+rVV10 by our DFT code, with 0.1 eV of Gaussian smearing, from a structure that the learned potential PET-MAD had chosen and relaxed. The free sheet's HSE06 band edges, with spin–orbit shifts from r²SCAN in VASP, are placed by the electrostatic potential at the sheet's innermost atoms. The values are the cells' weighted mean.", "check_against_measurements": {"summary": "Against published spectra of 18 monolayers on clean conductors (such as those of Bruix et al.), hole barriers were 0.20 eV off (root mean square, and 0.64 at worst), and the change from one channel to another 0.13 eV off, while three monolayer transistors' electron barriers (Xing et al. and Liu et al.) were 0.16 to 0.63 eV under the calculated ones. The change from one contact to another is much less sure: in those spectra it was 0.23 eV off, no better than predicting no change (0.20), and in devices, mostly of thicker flakes that were calculated as one sheet, it was 0.34 eV off against 0.42, a gain that rests on one laboratory's series, with only 5 of 14 large calculated changes measured at half their size or more. One more measured contact gave no result, as its relaxation didn't settle. A later comparison, with one spectrum each of MoSSe, WSSe, PtTe₂, phosphorene, arsenene and PbI₂ (such as that of Sakano et al.), was worse: their hole barriers were 0.38 eV off (0.73 for phosphorene), and a change of channel 0.41 eV, against 0.73 for predicting none. Beyond those, only the dichalcogenides of Mo and W, PtSe₂, InSe and GaSe were compared. The other properties, the metallic compounds and most of the other contacts weren't.", "properties": {"electron barrier": {"bar": "missed, with an error of 0.23 eV in a change of contact in spectra, against 0.20 for predicting no change, though it met the bar in devices and, over all the spectra, for a change of channel", "least_change_taken_as_resolved": "0.45 eV"}, "hole barrier": {"bar": "missed, with an error of 0.23 eV in a change of contact in spectra, against 0.20 for predicting no change, though it met the bar in devices and, over all the spectra, for a change of channel", "least_change_taken_as_resolved": "0.45 eV"}}, "failed": {"a barrier's change between two contacts, against spectra": "an error in a change of 0.23 eV, against a bar of 0.40 and 0.20 for predicting no change, though it beat that against devices"}}, "limits": "This is an ideal, clean and static contact to an undoped sheet, unlike a metal that is evaporated straight onto one. The free sheet's edges are moved rigidly, which leaves out the contact's screening of the gap and the mixing of their states. Barriers read from transistors can be far lower. Only pure Fe, Co and Ni have spin, and no charge density wave is looked for, though a contact's free top layer can relax into one. The sheet can shift one thin slab's work function by up to about 0.3 eV.", "definitions": "The electron barrier is the sheet's conduction edge less the Fermi level, and the hole barrier the Fermi level less its valence edge. The spacing is between the two facing planes of atoms. The work of separation parts the two without letting either relax.", "free_sheet": {"structure": "2H", "lattice_A": [3.299, 3.299], "ionisation_energy_eV": 5.229, "electron_affinity_eV": 3.48}, "values": {"electron_barrier_eV": 1.261, "hole_barrier_eV": 0.489, "work_function_of_slab_underside_eV": 5.179, "vacuum_level_change_on_adding_sheet_eV": -0.425, "rigid_work_of_separation_J_per_m2": 0.318, "spacing_between_outer_planes_A": 3.441}, "cells": [{"contact_thickness": "2 layers", "contact_strains": [0.0113, 0.0113], "area_A2": 122.51, "weight": 0.715, "values": {"electron_barrier_eV": 1.19, "hole_barrier_eV": 0.559, "work_function_of_slab_underside_eV": 5.188, "vacuum_level_change_on_adding_sheet_eV": -0.503, "rigid_work_of_separation_J_per_m2": 0.329, "spacing_between_outer_planes_A": 3.388}, "largest_force_eV_per_A": 0.005, "structure_from_learned_potential": {"cell_A": [[-3.299, 11.427, 0.0], [-8.247, -8.57, 0.0], [0.0, 0.0, 28.891]], "symbols": ["W", "Se", "Se", "W", "Se", "Se", "W", "Se", "Se", "W", "Se", "Se", "W", "Se", "Se", "W", "Se", "Se", "W", "Se", "Se", "W", "Se", "Se", "W", "Se", "Se", "W", "Se", "Se", "W", "Se", "Se", "W", "Se", "Se", "W", "Se", "Se", "Te", "Te", "Te", "Te", "Te", "Te", "Te", "Te", "Te", "Rh", "Rh", "Rh", "Rh", "Rh", "Rh", "Rh", "Rh", "Rh", "Te", "Te", "Te", "Te", "Te", "Te", "Te", "Te", "Te", "Te", "Te", "Te", "Te", "Te", "Te", "Te", "Te", "Te", "Rh", "Rh", "Rh", "Rh", "Rh", "Rh", "Rh", "Rh", "Rh", "Te", "Te", "Te", "Te", "Te", "Te", "Te", "Te", "Te"], "positions_A": [[-13.907, -0.487, 20.199], [-13.897, 1.414, 21.873], [-13.905, 1.428, 18.539], [-15.55, 2.372, 20.221], [-15.549, 4.275, 21.892], [-15.562, 4.281, 18.568], [-17.209, 5.224, 20.234], [-17.212, 7.138, 21.883], [-17.214, 7.116, 18.557], [-12.255, 2.372, 20.201], [-12.251, 4.276, 21.866], [-12.267, 4.279, 18.534], [-13.907, 5.233, 20.213], [-13.905, 7.137, 21.872], [-13.919, 7.135, 18.539], [-15.563, 8.085, 20.209], [-15.558, 9.99, 21.868], [-15.559, 9.984, 18.532], [-10.609, 5.226, 20.191], [-10.607, 7.127, 21.859], [-10.604, 7.132, 18.522], [-12.256, 8.081, 20.196], [-12.261, 9.979, 21.87], [-12.245, 9.987, 18.537], [-13.907, 10.935, 20.2], [-13.91, 12.838, 21.869], [-13.901, 12.837, 18.534], [-7.318, 5.222, 20.205], [-7.31, 7.13, 21.865], [-7.305, 7.125, 18.531], [-8.957, 8.079, 20.197], [-8.954, 9.977, 21.878], [-8.941, 9.995, 18.55], [-10.603, 10.931, 20.218], [-10.615, 12.837, 21.889], [-10.597, 12.833, 18.566], [-12.261, 13.789, 20.211], [-12.265, 15.7, 21.867], [-12.257, 15.683, 18.533], [-2.183, 7.638, 15.14], [-4.902, 4.778, 15.108], [-1.059, 3.808, 15.122], [-7.694, 1.949, 15.095], [-3.828, 0.937, 15.087], [0.017, 0.017, 15.137], [-6.61, -1.906, 15.109], [-6.043, 8.564, 15.133], [-8.784, 5.742, 15.122], [-2.702, 5.411, 13.772], [-5.475, 2.552, 13.767], [-1.626, 1.592, 13.763], [-8.242, -0.295, 13.772], [-4.396, -1.289, 13.766], [-3.84, 9.216, 13.787], [-7.13, -4.122, 13.741], [-6.577, 6.348, 13.767], [-9.348, 3.524, 13.759], [-8.766, -2.511, 12.407], [-3.271, 3.192, 12.422], [-7.693, -6.334, 12.39], [-6.031, 0.326, 12.425], [-2.192, -0.635, 12.427], [-9.895, 1.292, 12.427], [-4.922, -3.502, 12.402], [-4.368, 6.992, 12.433], [-7.132, 4.13, 12.416], [-2.199, 7.618, 9.706], [-4.948, 4.761, 9.706], [-1.1, 3.809, 9.706], [-7.697, 1.904, 9.706], [-3.849, 0.952, 9.706], [0.0, 0.0, 9.706], [-6.598, -1.904, 9.706], [-6.048, 8.57, 9.706], [-8.797, 5.714, 9.706], [-2.749, 5.396, 8.373], [-5.498, 2.539, 8.373], [-1.649, 1.587, 8.373], [-8.247, -0.317, 8.373], [-4.398, -1.27, 8.373], [-3.849, 9.205, 8.373], [-7.147, -4.126, 8.373], [-6.598, 6.348, 8.373], [-9.346, 3.492, 8.373], [-8.797, -2.539, 7.0], [-3.299, 3.174, 7.0], [-7.697, -6.348, 7.0], [-6.048, 0.317, 7.0], [-2.199, -0.635, 7.0], [-9.896, 1.27, 7.0], [-4.948, -3.492, 7.0], [-4.398, 6.983, 7.0], [-7.147, 4.126, 7.0]]}, "structure_after_dft": {"cell_A": [[-3.299, 11.427, 0.0], [-8.247, -8.57, 0.0], [0.0, 0.0, 28.891]], "symbols": ["W", "Se", "Se", "W", "Se", "Se", "W", "Se", "Se", "W", "Se", "Se", "W", "Se", "Se", "W", "Se", "Se", "W", "Se", "Se", "W", "Se", "Se", "W", "Se", "Se", "W", "Se", "Se", "W", "Se", "Se", "W", "Se", "Se", "W", "Se", "Se", "Te", "Te", "Te", "Te", "Te", "Te", "Te", "Te", "Te", "Rh", "Rh", "Rh", "Rh", "Rh", "Rh", "Rh", "Rh", "Rh", "Te", "Te", "Te", "Te", "Te", "Te", "Te", "Te", "Te", "Te", "Te", "Te", "Te", "Te", "Te", "Te", "Te", "Te", "Rh", "Rh", "Rh", "Rh", "Rh", "Rh", "Rh", "Rh", "Rh", "Te", "Te", "Te", "Te", "Te", "Te", "Te", "Te", "Te"], "positions_A": [[-13.906, -0.483, 20.132], [-13.891, 1.415, 21.808], [-13.906, 1.433, 18.475], [-15.546, 2.375, 20.162], [-15.545, 4.277, 21.836], [-15.563, 4.286, 18.517], [-17.208, 5.225, 20.18], [-17.213, 7.143, 21.826], [-17.219, 7.114, 18.502], [-12.249, 2.372, 20.135], [-12.247, 4.275, 21.805], [-12.266, 4.283, 18.472], [-13.905, 5.234, 20.155], [-13.906, 7.141, 21.811], [-13.923, 7.133, 18.48], [-15.566, 8.085, 20.147], [-15.558, 9.994, 21.8], [-15.562, 9.982, 18.463], [-10.606, 5.226, 20.13], [-10.606, 7.128, 21.796], [-10.604, 7.133, 18.46], [-12.257, 8.08, 20.133], [-12.263, 9.977, 21.806], [-12.242, 9.985, 18.473], [-13.905, 10.933, 20.131], [-13.909, 12.834, 21.803], [-13.897, 12.838, 18.468], [-7.317, 5.225, 20.146], [-7.307, 7.135, 21.802], [-7.308, 7.127, 18.467], [-8.954, 8.083, 20.135], [-8.95, 9.977, 21.82], [-8.94, 10.0, 18.494], [-10.601, 10.93, 20.16], [-10.616, 12.834, 21.833], [-10.593, 12.832, 18.512], [-12.256, 13.786, 20.15], [-12.265, 15.7, 21.807], [-12.255, 15.683, 18.476], [-2.198, 7.636, 15.124], [-4.904, 4.776, 15.083], [-1.066, 3.801, 15.099], [-7.714, 1.943, 15.064], [-3.842, 0.926, 15.056], [-0.005, 0.005, 15.112], [-6.626, -1.918, 15.087], [-6.052, 8.547, 15.118], [-8.794, 5.734, 15.102], [-2.704, 5.411, 13.787], [-5.487, 2.55, 13.787], [-1.638, 1.587, 13.774], [-8.258, -0.302, 13.787], [-4.409, -1.306, 13.785], [-3.857, 9.206, 13.801], [-7.139, -4.132, 13.75], [-6.586, 6.339, 13.781], [-9.37, 3.524, 13.772], [-8.769, -2.517, 12.392], [-3.286, 3.194, 12.413], [-7.713, -6.337, 12.374], [-6.042, 0.316, 12.42], [-2.21, -0.642, 12.415], [-9.914, 1.285, 12.415], [-4.93, -3.519, 12.389], [-4.379, 6.981, 12.418], [-7.154, 4.119, 12.406], [-2.199, 7.618, 9.804], [-4.948, 4.761, 9.804], [-1.1, 3.809, 9.804], [-7.697, 1.904, 9.804], [-3.849, 0.952, 9.804], [0.0, 0.0, 9.804], [-6.598, -1.904, 9.804], [-6.048, 8.57, 9.804], [-8.797, 5.714, 9.804], [-2.749, 5.396, 8.462], [-5.498, 2.539, 8.462], [-1.649, 1.587, 8.462], [-8.247, -0.317, 8.462], [-4.398, -1.27, 8.462], [-3.849, 9.205, 8.462], [-7.147, -4.126, 8.462], [-6.598, 6.348, 8.462], [-9.346, 3.492, 8.462], [-8.797, -2.539, 7.1], [-3.299, 3.174, 7.1], [-7.697, -6.348, 7.1], [-6.048, 0.317, 7.1], [-2.199, -0.635, 7.1], [-9.896, 1.27, 7.1], [-4.948, -3.492, 7.1], [-4.398, 6.983, 7.1], [-7.147, 4.126, 7.1]]}}, {"contact_thickness": "2 layers", "contact_strains": [-0.0284, -0.0284], "area_A2": 37.7, "weight": 0.285, "values": {"electron_barrier_eV": 1.438, "hole_barrier_eV": 0.311, "work_function_of_slab_underside_eV": 5.158, "vacuum_level_change_on_adding_sheet_eV": -0.227, "rigid_work_of_separation_J_per_m2": 0.291, "spacing_between_outer_planes_A": 3.575}, "largest_force_eV_per_A": 0.006, "structure_from_learned_potential": {"cell_A": [[6.598, 0.0, 0.0], [-3.299, 5.714, 0.0], [0.0, 0.0, 29.482]], "symbols": ["W", "Se", "Se", "W", "Se", "Se", "W", "Se", "Se", "W", "Se", "Se", "Te", "Te", "Te", "Rh", "Rh", "Rh", "Te", "Te", "Te", "Te", "Te", "Te", "Rh", "Rh", "Rh", "Te", "Te", "Te"], "positions_A": [[-0.265, 0.73, 20.815], [-0.265, 2.637, 22.481], [-0.266, 2.629, 19.152], [-1.913, 3.593, 20.816], [-1.912, 5.496, 22.482], [-1.905, 5.496, 19.149], [3.035, 0.735, 20.816], [3.033, 2.641, 22.481], [3.032, 2.647, 19.157], [1.38, 3.594, 20.816], [1.384, 5.496, 22.482], [1.384, 5.497, 19.145], [-0.0, 0.007, 15.643], [3.325, 1.891, 15.618], [0.018, 3.835, 15.639], [1.107, 1.912, 14.171], [4.41, 3.819, 14.167], [1.122, 5.71, 14.134], [5.513, 1.921, 12.707], [2.219, 3.804, 12.701], [-1.093, 5.727, 12.711], [0.0, 0.0, 9.94], [3.299, 1.904, 9.94], [0.0, 3.809, 9.94], [1.1, 1.904, 8.495], [4.398, 3.809, 8.495], [1.1, 5.714, 8.495], [5.498, 1.904, 7.0], [2.199, 3.809, 7.0], [-1.1, 5.714, 7.0]]}, "structure_after_dft": {"cell_A": [[6.598, 0.0, 0.0], [-3.299, 5.714, 0.0], [0.0, 0.0, 29.482]], "symbols": ["W", "Se", "Se", "W", "Se", "Se", "W", "Se", "Se", "W", "Se", "Se", "Te", "Te", "Te", "Rh", "Rh", "Rh", "Te", "Te", "Te", "Te", "Te", "Te", "Rh", "Rh", "Rh", "Te", "Te", "Te"], "positions_A": [[-0.265, 0.73, 20.834], [-0.267, 2.636, 22.501], [-0.268, 2.63, 19.171], [-1.913, 3.594, 20.836], [-1.912, 5.498, 22.501], [-1.907, 5.497, 19.168], [3.034, 0.74, 20.835], [3.03, 2.646, 22.501], [3.028, 2.652, 19.178], [1.377, 3.596, 20.836], [1.382, 5.499, 22.501], [1.38, 5.499, 19.163], [-0.011, 0.004, 15.607], [3.312, 1.876, 15.58], [0.013, 3.828, 15.599], [1.095, 1.905, 14.12], [4.401, 3.814, 14.126], [1.117, 5.702, 14.088], [5.501, 1.914, 12.687], [2.212, 3.792, 12.681], [-1.1, 5.715, 12.694], [0.0, 0.0, 9.922], [3.299, 1.904, 9.922], [0.0, 3.809, 9.922], [1.1, 1.904, 8.508], [4.398, 3.809, 8.508], [1.1, 5.714, 8.508], [5.498, 1.904, 7.01], [2.199, 3.809, 7.01], [-1.1, 5.714, 7.01]]}}], "run_times": ["starting structure from the learned potential PET-MAD, 2 runs (30 to 93 atoms): 20 to 34 s each on 16 vCPUs (AMD EPYC).", "r²SCAN+rVV10 relaxation in our DFT code, 2 runs (30 to 93 atoms): 108 to 1,713 s each on 16 vCPUs (AMD EPYC).", "r²SCAN+rVV10 single point in our DFT code (93 atoms): 151 s on 60 vCPUs (AMD EPYC).", "r²SCAN+rVV10 single points on the whole and its two parts in our DFT code (93 atoms): 307 s on 16 vCPUs (AMD EPYC).", "r²SCAN+rVV10 single point in our DFT code (30 atoms): 316 s on 16 vCPUs (Intel Xeon).", "r²SCAN+rVV10 single points on the whole and its two parts in our DFT code (30 atoms): 111 s on 16 vCPUs (AMD EPYC)."]}